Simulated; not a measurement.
{"formula": "RhBi3", "space_group": "Pnma", "property": "relaxed structure and formation energy", "method": {"name": "r²SCAN+rVV10", "program": "dft", "known_error": "On layered crystals in our tests, it missed measured formation enthalpies by 0.08 eV per atom and volumes by 1.9% on average. Its competing phases and elements may have used one too. Put on one zero, their energies agreed within 0.13 meV per atom in nine of ten, but about one magnetic run in fifty ended in another state."}, "notes": ["The values with spin–orbit coupling rest on a further run, with no atom moved. All the others leave it out. In our tests on four compounds of Pb, formation energies lay 0.12 eV per atom below measured enthalpies on average without the coupling, and 0.03 below with it.", "The hull is built from a list of measured and predicted phases of these elements, in the same method. Most of those were relaxed by a learned potential and then loosely by DFT, which in a few left the potential's cell as it was.", "In our tests the cohesive energies of 22 transition metals missed by 0.4 eV per atom on average, and a compound carries its elements' errors in proportion.", "Without spin–orbit coupling, which lowers free atoms of Tl, Pb, Bi and Po, the cohesive energy is too high.", "The states at the Fermi level are averaged over about 0.1 eV.", "A label such as Bi1 counts that element's sites, in the structure's order.", "The formation energy is relative to fcc Rh and rhombohedral Bi."], "values": {"formation_energy_eV_per_atom": -0.133, "energy_above_hull_meV_per_atom": 41, "cohesive_energy_eV_per_atom": 3.5, "band_gap_eV": 0.0, "states_at_fermi_level_per_eV_per_atom": 0.52, "unenhanced_sommerfeld_coefficient_mJ_per_K2_per_mol_of_atoms": 1.24, "density_g_per_cm3": 11.24, "volume_Å3_per_atom": 26.95, "magnetic_order": "none", "formation_energy_with_spin_orbit_eV_per_atom": -0.088, "band_gap_with_spin_orbit_eV": 0.0, "states_at_fermi_level_with_spin_orbit_per_eV_per_atom": 0.57, "dimensions_of_bonding": 2, "is_polar": false, "nearest_neighbours_Å": {"Rh–Bi": 2.76}, "neighbours": {"Rh": "7 Bi at 2.76 to 2.82 Å and 2 Rh at 2.87 Å", "Bi1": "3 Rh (2 at 2.76 and 1 at 2.82 Å) and 4 Bi (1 at 3.40, 2 at 3.41 and 1 at 3.45 Å)", "Bi2": "3 Rh (2 at 2.81 and 1 at 2.82 Å) and 3 Bi (1 at 3.40 and 2 at 3.41 Å)", "Bi3": "1 Rh at 2.78 Å and 2 Bi at 3.29 Å"}, "lowest_mixture_of_other_formulas": [{"formula": "RhBi2", "space_group": "P2_1/c", "share_of_atoms": 0.75, "formation_energy_eV_per_atom": -0.232, "structure_is_from": "the Materials Project"}, {"formula": "Bi", "share_of_atoms": 0.25}], "energy_above_that_mixture_meV_per_atom": 41}, "measured": ["Measured: band gap 0 eV (NiB3 type, orthorhombic, a metal, no gap).", "Measured: density 11.34 g/cm³ (powder, 293 K, annealed at 250 C, immersion in CCl4)."], "structure": {"cell": {"a": 8.808, "b": 4.345, "c": 11.266}, "sites": [["Rh", "4c", 0.1045, 0.25, 0.0171], ["Bi", "4c", 0.3126, 0.25, 0.38], ["Bi", "4c", 0.398, 0.25, 0.6747], ["Bi", "4c", 0.4083, 0.25, 0.0829]], "relaxed_in": "r²SCAN+rVV10", "before_relaxation": {"source": "a calculated one from the Materials Project", "space_group": "Pnma", "cell": {"a": 8.901, "b": 4.281, "c": 11.662}, "sites": [["Rh", "4c", 0.1028, 0.25, 0.0192], ["Bi", "4c", 0.3104, 0.25, 0.3846], ["Bi", "4c", 0.3958, 0.25, 0.673], ["Bi", "4c", 0.398, 0.25, 0.0899]]}}, "notes_on_the_results": {"notes": ["DFT reaches this structure both by itself and after a learned potential has taken the relaxation's first steps. No distortion of lower symmetry was looked for, except any that an order of spins or orbitals brings, so the crystal may be unstable against one.", "The strongest bonds, judged by their lengths, form layers, and the shortest contact between those is Bi–Bi at 3.45 Å.", "Another structure of this formula, one built by analogy with a form of RhSb₃, in space group Im-3, lies 41 meV per atom below the crystal. That structure has a formation energy of −0.173 eV per atom and 28.2 Å³ per atom, and is listed with 16 atoms in its primitive cell. On its own mesh of k-points, that structure's gap is zero in r²SCAN+rVV10.", "No lower state came from starting with parallel or opposed spins."]}, "run_times": {"relaxation_and_ground_state": ["r²SCAN+rVV10 single point, 4 runs (16 atoms): from 18 s (72 k-points, light settings) to 29 s (30 k-points, spin-polarised) on 4 vCPUs (AMD EPYC), summing to 97 s.", "r²SCAN+rVV10 single point, 7 runs (spin-polarised, light settings): from 9 s (16 atoms, 72 k-points) to 17 s (32 atoms, 40 k-points) on 16 vCPUs, summing to 93 s.", "r²SCAN+rVV10 relaxation, 4 runs (16 atoms): from 8 s (40 k-points, 4 steps) to 26 s (192 k-points, 5 steps) on 16 vCPUs, summing to 85 s.", "r²SCAN+rVV10 single point with band energies (16 atoms, 120 k-points, bands at 135 k-points): 25 s on 16 vCPUs (AMD EPYC).", "r²SCAN+rVV10 single point with density of states (16 atoms, 48 k-points, 384-point k-mesh for the density of states): 17 s on 16 vCPUs (Intel Xeon).", "r²SCAN+rVV10+SOC single point with density of states (16 atoms, 48 k-points, 384-point k-mesh for the density of states): 49 s on 16 vCPUs (AMD EPYC).", "Together these used 78 vCPU-minutes."]}}